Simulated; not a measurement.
{"formula": "Ca2Cu(PO4)2", "space_group": "P-1", "property": "magnetic ordering temperature, exchange couplings and magnons", "method": {"name": "r²SCAN+U (U = 3 eV on Cu) fit to collinear orders' energies, with a classical Monte Carlo", "program": "The DFT code and UppASD 6.0.2", "known_error": "Our tests had too few crystals with such spins to give its error."}, "notes": ["These values belong to the calculated collinear order, which may well not be the real one, and another order would have others.", "The couplings are from the energies of collinear orders, with the relaxed crystal held. 14 runs were made, in cells of up to 26 atoms. The k-meshes have 32 to 36 points.", "They are fitted to E = −Σ J e·e over pairs of unit vectors, so a positive J favours parallel spins. There are 7 couplings, out to 8.4 Å, which take in those of longer bonds. The fit has no separate term for one bond within that reach, at 8.33 Å, so its coupling is either missing or taken in by others. They have as many terms as there are energies, so nothing tests the fit.", "Without a U, this fit gave KCuF₃ five times its measured temperature, so with spins on Cu its temperatures may be far too high.", "The model leaves out anisotropy, which can hold a collinear order against a small gain.", "The Curie–Weiss temperature is much rougher than an ordering temperature, and can have the wrong sign where couplings compete.", "A coupling's neighbours are the number of such pairs that an atom of its first site has, on average.", "With the same couplings, quantum spins S would have mean-field and Curie–Weiss temperatures (S + 1)/S times as large as these classical ones.", "With a U the couplings and magnons may still be too strong. Classical spins order too low, which can hide that in the temperature.", "The remaining notes are on the crystal's structure and ground state.", "In our tests on ten oxides and oxychlorides of divalent Cu, the gap in r²SCAN with a U missed measured ones by 0.4 eV on average, and was from 1.0 too narrow to 0.4 too wide.", "r²SCAN+U can choose the wrong magnetic order, or give one to a crystal that really has none."], "caution": "Some of these results are doubtful; see the notes after them.", "values": {"curie_temperature_K": null, "mean_field_temperature_K": null, "curie_weiss_temperature_K": 1.5, "model_keeps_the_order": false, "magnon_bandwidth_meV": null, "mean_spins_with_what_they_induce_μB": {"Cu": 1.0}, "chief_couplings": [{"pair": "Cu–Cu", "distance_Å": 4.74, "neighbours": 2, "J_meV": 0.2}, {"pair": "Cu–Cu", "distance_Å": 5.74, "neighbours": 2, "J_meV": 0.01}, {"pair": "Cu–Cu", "distance_Å": 6.22, "neighbours": 2, "J_meV": -0.01}, {"pair": "Cu–Cu", "distance_Å": 6.64, "neighbours": 2, "J_meV": 0.0}, {"pair": "Cu–Cu", "distance_Å": 7.83, "neighbours": 2, "J_meV": 0.0}, {"pair": "Cu–Cu", "distance_Å": 7.99, "neighbours": 2, "J_meV": 0.0}, {"pair": "Cu–Cu", "distance_Å": 8.36, "neighbours": 2, "J_meV": 0.0}]}, "structure": {"cell": {"a": 4.739, "b": 5.736, "c": 6.645, "alpha": 78.12, "beta": 87.47, "gamma": 72.16}, "sites": [["Ca", "2i", 0.3043, 0.3136, 0.3274], ["Cu", "1a", 0, 0, 0], ["P", "2i", 0.3767, 0.2829, 0.7956], ["O", "2i", 0.229, 0.5438, 0.6625], ["O", "2i", 0.2206, 0.2343, 1.0023], ["O", "2i", 0.3046, 0.7199, 0.157], ["O", "2i", 0.3717, 0.0866, 0.6717]], "relaxed_in": "r²SCAN+U (U = 3 eV on Cu)", "starting_structure": "a calculated one from the Open Quantum Materials Database"}, "ground_state": {"method": "r²SCAN+U", "program": "dft", "energy_above_hull_meV_per_atom": 0, "magnetic_order": "ferromagnetic", "kind_of_order_is_decided_in_this_method": false}, "notes_on_the_results": {"notes": ["All of one atom's couplings add up to: Cu +0.40 meV.", "Cooled in UppASD, the model ends in another collinear order, 0.01 meV per spin below this order. That gain is 6.2% of the cooled state's energy. In that state the Cu–Cu pairs at 7.83 Å that are parallel in this order have a mean cosine of −1.00, and the Cu–Cu pairs at 8.36 Å that are parallel in this order have a mean cosine of −1.00.", "In a classical Monte Carlo (UppASD) the cooled state orders at 0.50 K, against 1.6 K in mean field. Since that state isn't the collinear order that was calculated, neither of its temperatures is given as a value. In one direction the order has next to no stiffness, so the Monte Carlo's figure depends much on the shape of the sample that was simulated, and isn't given as a value.", "The remaining notes are on the crystal's structure and ground state.", "The magnetic order is undecided, since the lowest states are too close to rank with confidence."]}, "run_times": {"this_property": ["r²SCAN+U single point, 14 runs (26 atoms, spin-polarised): from 8 s to 19 s (both of those: 32 k-points) on 16 vCPUs (AMD EPYC), summing to 3.0 min.", "UppASD, classical Heisenberg Monte Carlo temperature scan with the model's ground state (1 spin and 7 couplings per cell, supercells of some thousands of spins): 38 s on 16 vCPUs (AMD EPYC).", "Together these used 58 vCPU-minutes."]}}